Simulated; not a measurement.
{"formula": "Ge2SeS3", "space_group": "Cm", "property": "large polarons", "method": {"name": "r²SCAN+rVV10, by Fröhlich's model and Feynman's solution of it, from the band masses, the Born charges and the vibrations at Γ, with the response to a field in r²SCAN", "program": "dft", "known_error": "In our tests on six simple semiconductors and halides, the electrons' coupling lay within 20% of the value that follows from measurements in five (listed by Devreese, arXiv:cond-mat/0004497) and was half of it in CuCl (whose measured phonon we took from memory), and holes, edges of d or f bands and compounds of Pb, Bi or Po weren't tested."}, "notes": ["Spin–orbit coupling is left out. Where an edge is made of the levels of Se, other than s levels, it can change that carrier's mass severalfold, and the other values change with the mass.", "Masses are in electron masses, at the polar phonons' energy from each band edge, and α is the Fröhlich coupling. The model leaves out short-range forces, which can trap a carrier whatever its α.", "Here k is in the reciprocal vectors of the cell that is given.", "The remaining notes are on the crystal's structure and ground state.", "The gap in r²SCAN+rVV10 is typically 20 to 30% too narrow, by our tests."], "caution": "Some of these results are doubtful; see the notes after them.", "structure": {"cell": {"a": 10.684, "b": 5.924, "c": 6.087, "beta": 123.72}, "sites": [["Ge", "4b", 0, 0.2481, 0], ["Se", "2a", 0.367, 0, 0.6424], ["S", "2a", 0.1325, 0, 0.9321], ["S", "2a", 0.6237, 0, 0.3258], ["S", "2a", 0.8732, 0, 0.0813]], "relaxed_in": "r²SCAN+rVV10", "starting_structure": "a calculated one from the Open Quantum Materials Database"}, "values": {"electron_frohlich_coupling": 0.642, "electron_polaron_binding_meV": 27, "electron_polaron_mass_m_e": 0.66, "hole_frohlich_coupling": 1.15, "hole_polaron_binding_meV": 49, "hole_polaron_mass_m_e": 2.3, "mean_longitudinal_polar_phonon_meV": 42}, "ground_state": {"method": "r²SCAN+rVV10", "program": "dft", "energy_above_hull_meV_per_atom": 42, "magnetic_order": "none"}, "notes_on_the_results": {"notes": ["ε∞ is 4.76 and ε₀ is 6.29, and 1/ε∞ − 1/ε₀, as a mean over directions, is 0.0454. The longitudinal polar modes that screen most lie between 19 and 53 meV.", "Electrons, at the zone-boundary point k = (1, 0, 0): the conductivity mass is 0.59, and α uses ⟨√m⟩² = 0.59. Summed over the polar modes, α is 0.64, and with a mean phonon of 42 meV the length √(ħ/2mω) is 12.4 Å. The polaron is bound by 27.0 meV, and its mass is 0.66.", "Holes, at a point near k = (0.64, 0, −0.64): the conductivity mass is 1.9, and α uses ⟨√m⟩² = 1.9. Summed over the polar modes, α is 1.15, and with a mean phonon of 42 meV the length √(ħ/2mω) is 6.9 Å. The polaron is bound by 48.6 meV, and its mass is 2.3. Another valley at Γ, 0.13 eV further from the gap, is left out.", "The stiffness against its softest strain is too small, or too uncertain, to tell whether the structure is mechanically stable."]}, "run_times": {"this_property": ["r²SCAN+rVV10 finite-difference Γ-point phonons with their ground state (6 atoms, 120 k-points): 56 s on 16 vCPUs (AMD EPYC).", "r²SCAN DFPT permittivity and Born charges with their ground state (6 atoms, 120 k-points, further k-points of its own for the field's response): 11 s on 16 vCPUs (AMD EPYC).", "r²SCAN+rVV10 single point with band energies, 5 runs (6 atoms, 60 k-points): from 8 s (bands at 5 k-points) to 19 s (bands at 98 k-points) on 4 vCPUs (AMD EPYC), summing to 53 s.", "r²SCAN+rVV10 single point with band energies (6 atoms, 60 k-points, bands at 190 k-points): 13 s on 16 vCPUs (AMD EPYC).", "Together these used 25 vCPU-minutes."]}}